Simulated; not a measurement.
{"series": "CoH* + H* → Co* + H2*, on the clean faces of conductors", "what_changes": "the face", "about": "These values are gathered from the members' own records, and the series may have further members that aren't given here. A pair of members is compared in the methods that have both. The methods disagree on it if two put it in opposite orders, each by more than any stated margin, and it's otherwise too close to tell if one is within that margin. Signs are counted likewise. A percentage is null where the mean size is within the margin. Agreement between methods doesn't show that they're right.", "quantities": [{"quantity": "the reaction's energy, in eV", "methods_and_checks": ["Plane-wave PAW DFT. rev-vdW-DF2 made the structures and vibrations, from starts that learned potentials proposed, and r²SCAN+rVV10, optB88-vdW and RPBE are single points on those structures. optB88-vdW is close kin to rev-vdW-DF2, so their agreement shows little, and RPBE has no dispersion, so it binds large fragments too weakly. A star marks what is adsorbed. Each fragment is alone in its cell on a clean face, where a film that grows is crowded and rough. Energies are electronic, with no zero-point energy unless they say so. Against 9 binding energies of H, O and small molecules on Ru, Rh and Ir, derived from measurements, the mean absolute error was 0.33 eV (29% of the mean size) in rev-vdW-DF2, 0.49 (43%) in r²SCAN+rVV10, 0.33 (29%) in optB88-vdW and 0.29 (25%) in RPBE. In rev-vdW-DF2, all of them were too strong. RPBE's error is mostly that of NH₃ and two alkanes, which it binds too weakly or not at all. In rev-vdW-DF2, 7 differences between them of over 0.2 eV (0.61 on average) were 25% off, and 100% had the right sign. So rev-vdW-DF2 missed our pass mark (0.2 eV and 25%, with differences under 50% off and 85% right in sign). Trends between faces are barely tested. No measured case had a halogen, a precursor or a large ligand, or was on Mo or a compound. In all 26 whole reactions that were checked against tabulated enthalpies (of metal halides, carbonyls and RuO₄), all four methods put the way from the gaseous precursor to the film too far uphill, by a mean 1.6 to 1.9 eV a molecule (47% to 57% of the mean size). Their spread doesn't show this error, and how it's shared among the steps is unknown."], "members": [{"member": "Co(0001)", "rev-vdW-DF2": 0.51, "r²SCAN+rVV10": 0.6, "optB88-vdW": 0.48, "RPBE": 0.46}, {"member": "CoAl(110)", "note": "CoH* has a moment, but r²SCAN+rVV10 would make the whole slab a magnet. So that method ran without spin, and its energy includes rev-vdW-DF2's change with spin, of -0.49 eV. CoH* has a moment in RPBE that differs from rev-vdW-DF2's by over 2 μB, so that energy may include the slab's own magnetism. Co* has a moment, but r²SCAN+rVV10 would make the whole slab a magnet. So that method ran without spin, and its energy includes rev-vdW-DF2's change with spin, of -0.68 eV. Co* has a moment in RPBE that differs from rev-vdW-DF2's by over 2 μB, so that energy may include the slab's own magnetism. Co* had the program's warning on its electronic state: unconfirmed state.", "rev-vdW-DF2": 1.03, "optB88-vdW": 0.92, "RPBE": 0.75}, {"member": "CoSi(100)", "note": "CoH* has a moment, but r²SCAN+rVV10 would make the whole slab a magnet. So that method ran without spin, and its energy includes rev-vdW-DF2's change with spin, of -0.10 eV. Co* has a moment, but r²SCAN+rVV10 would make the whole slab a magnet. So that method ran without spin, and its energy includes rev-vdW-DF2's change with spin, of -0.08 eV.", "rev-vdW-DF2": 0.21, "r²SCAN+rVV10": 0.24, "optB88-vdW": 0.22, "RPBE": 0.22}, {"member": "CoSi₂(110)", "rev-vdW-DF2": 0.0, "r²SCAN+rVV10": 0.11, "optB88-vdW": -0.04, "RPBE": -0.08}, {"member": "CoSi₂(111)", "rev-vdW-DF2": 0.52, "r²SCAN+rVV10": 0.56, "optB88-vdW": 0.38, "RPBE": 0.35}]}, {"quantity": "the barrier, as the rise from the reactants to the highest of them, the top and the products, in eV"}]}